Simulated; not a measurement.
{"formula": "Sr2AlSi3", "space_group": "Imm2", "property": "electric field gradients and quadrupole couplings", "method": {"name": "r²SCAN", "program": "dft", "known_error": "In our tests on 74 crystals, 83 quadrupole couplings of various elements lay typically 10% from the measured ones, and within 25% four times in five, though small ones can be far off."}, "notes": ["The gradients are for atoms at rest. Vzz is the tensor's principal value of largest size. A coupling is the size of eQVzz/h, for the isotope's tabulated quadrupole moment Q (Stone, IAEA, INDC(NDS)-0833, 2021). A site's number counts its element's sites in the structure's order."], "caution": "Some of these results are doubtful; see the notes after them.", "values": {"sites": {"Sr1": {"Vzz_1e21_V_per_m2": 1.06, "asymmetry": 0.67, "isotope": "87Sr", "quadrupole_coupling_size_MHz": 7.83, "highest_NQR_line_MHz": 1.26}, "Sr2": {"Vzz_1e21_V_per_m2": 1.37, "asymmetry": 0.5, "isotope": "87Sr", "quadrupole_coupling_size_MHz": 10.1, "highest_NQR_line_MHz": 1.65}, "Al": {"Vzz_1e21_V_per_m2": -0.67, "asymmetry": 0.01, "Vzz_axis": "along c (towards a neighbouring Si)", "isotope": "27Al", "quadrupole_coupling_size_MHz": 2.37, "highest_NQR_line_MHz": 0.712}, "Si1": {"Vzz_1e21_V_per_m2": 4.17, "asymmetry": 0.47}, "Si2": {"Vzz_1e21_V_per_m2": -2.76, "asymmetry": 0.12}, "Si3": {"Vzz_1e21_V_per_m2": 3.45, "asymmetry": 0.97}}}, "structure": {"cell": {"a": 4.393, "b": 4.449, "c": 14.395}, "sites": [["Sr", "2a", 0, 0, 0], ["Sr", "2b", 0, 0.5, 0.2587], ["Al", "2a", 0, 0, 0.5878], ["Si", "2a", 0, 0, 0.4177], ["Si", "2b", 0, 0.5, 0.6734], ["Si", "2b", 0, 0.5, 0.8366]], "relaxed_in": "r²SCAN", "starting_structure": "a calculated one from the Alexandria database"}, "ground_state": {"method": "r²SCAN", "program": "dft", "energy_above_hull_meV_per_atom": 30, "magnetic_order": "none"}, "notes_on_the_results": {"notes": ["By Löwdin's projections, Al's p orbital along the axis of Vzz holds 0.68 electrons, and the two across it 0.75 each on average. These counts move charge from anions to cations, so they compare only between sites with like neighbours, and to about 0.03 electron. In our tests an imbalance of under 0.2 electron followed the gradient poorly.", "At Sr1, Sr2, Si1, Si2 and Si3, a coarser mesh of k-points may change the gradient by up to a quarter, or by 0.04 × 10²¹ V/m² where it is small.", "Where the asymmetry is near 1, Vzz's sign and axis say little."]}, "run_times": {"this_property": ["r²SCAN single point with electric field gradients, 2 runs (6 atoms): 6 s (1,536 k-points) and 14 s (3,087 k-points) on 16 vCPUs (AMD EPYC).", "r²SCAN single point (6 atoms, 720 k-points): 21 s on 4 vCPUs (AMD EPYC).", "Together these used 6.7 vCPU-minutes."]}}